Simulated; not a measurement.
{"formula": "Zr2NiC", "space_group": "Cmcm", "property": "Bader charges", "method": {"name": "r²SCAN, with Bader's analysis of the density", "program": "our DFT code", "known_error": "In our tests on over 100 crystals, our DFT code's and VASP's mean charges of an element differed by 0.01 e in the median, and by about 0.3 e at most, in perchlorates, where our DFT code's match a calculation with all the electrons."}, "notes": ["Sites are numbered by element in the order of the structure's list, and are given only where an element's atoms differ by 0.05 e or more.", "A Bader charge is not an oxidation state: in a salt it's usually smaller, and in an alloy it also counts how the atoms share the space.", "Our own script averages the atoms' charges, and gives any maximum of the density on a bond between two like atoms of a non-metal or metalloid to those atoms.", "Electrons between the atoms, as in an electride, count as an atom's unless the density has a maximum there."], "structure": {"cell": {"a": 3.389, "b": 20.487, "c": 3.443}, "sites": [["Zr", "4c", 0, 0.0818, 0.25], ["Zr", "4c", 0, 0.3039, 0.25], ["Ni", "4c", 0, 0.4589, 0.25], ["C", "4c", 0, 0.1925, 0.25]], "relaxed_in": "r²SCAN", "starting_structure": "a calculated one from the Alexandria database"}, "values": {"mean_charges_e": {"Zr": 1.71, "Ni": -1.31, "C": -2.12}, "charges_of_unlike_sites_e": {"Zr1": 1.54, "Zr2": 1.89}, "mean_basin_volumes_Å3": {"Zr": 13.3, "Ni": 17.7, "C": 15.5}}, "ground_state": {"method": "r²SCAN", "program": "our DFT code", "energy_above_hull_meV_per_atom": 37, "magnetic_order": "none"}, "run_times": {"this_property": ["Our DFT code, r²SCAN single point with Bader charges (8 atoms, 720 k-points): 35 s on 4 vCPUs (AMD EPYC)."]}}